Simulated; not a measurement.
{"series": "a proton's hop in amorphous Al₂O₃, towards the channel's middle, in a stack of amorphous Al₂O₃ on β-Ga₂O₃(-201), by its depth at interface 2, β-Ga₂O₃(-201) over amorphous Al₂O₃", "what_changes": "its depth, and with it the local bonds and strain, which differ from site to site", "about": "These values are gathered from the members' own records, and the series may have further members that aren't given here. A pair of members is compared in the methods that have both. The methods disagree on it if two put it in opposite orders, each by more than any stated margin, and it's otherwise too close to tell if one is within that margin. Signs are counted likewise. A percentage is null where the mean size is within the margin. Agreement between methods doesn't show that they're right.", "quantities": [{"quantity": "the barrier from the start, in eV", "methods_and_checks": ["Plane-wave PAW DFT, with waves that fade out about a cutoff of 510 eV and end at 561, the one k-point (¼, ¼, ¼) and 0.01 eV of Gaussian smearing. A learned potential proposed each route, and r²SCAN and HSE06 each relaxed its ends and its elastic band, unless a member's note says otherwise. The other hybrids are single points on HSE06's path, and the other functionals on r²SCAN's. Each member has its own lowest route, so the partner atoms can differ, as well as what the series changes. A route has a start and an end. Each is this route's own local minimum, with the reactants or the products side by side, and their lowest form can lie well under it. Against 10 measured activation energies of H₂'s reaction with dangling bonds and of the H's loss, with zero-point terms, HSE06 was 0.35 eV off on average (16% of their size). That missed our marks, but beat predicting no change between like cases. The others' mean misses were: HISS 0.36 eV (17%), r²SCAN 0.39 eV (18%). At the Si and Ge of a channel, its barriers counted from H₂ in the gas were on average 0.33 eV too low (21%), and its energies to free an H atom 0.48 eV too high (18%). Some of the measured barriers count from H₂ dissolved in the oxide, which could move that first error by 0.1 eV (6%) either way. Those are all in Si, SiGe, SiC or SiO₂, and no other material's, passivant's or step's energy was checked. On amorphous Al₂O₃ on β-Ga₂O₃(-201): The Al₂O₃ has partly ordered, following the crystal, with its O in five planes, so it is no true glass, though its band edges are taken as the glass's."], "members": [{"member": "at a depth of 1.0 Å (O229, which was bonded to three Al)", "HSE06": 0.81, "HISS": 0.89, "r²SCAN": 0.8}, {"member": "at a depth of 1.9 Å (O208, which was bonded to three Al)", "note": "In HSE06 the program warned that an end may lie above its minimum, which would make the barrier from it too low.", "HSE06": 0.15, "HISS": 0.19, "r²SCAN": 0.13}, {"member": "at a depth of 2.6 Å (O218, which was bonded to three Al)", "note": "In r²SCAN another route's end, with the products placed otherwise, lies 0.34 eV under this one's, so the barrier from there is that much higher.", "HSE06": 0.2, "HISS": 0.2, "r²SCAN": 0.22}, {"member": "at a depth of 3.4 Å (O257, which was bonded to three Al)", "note": "In r²SCAN another route's end, with the products placed otherwise, lies 0.20 eV under this one's, so the barrier from there is that much higher.", "HSE06": 0.57, "HISS": 0.69, "r²SCAN": 0.54}, {"member": "at a depth of 5.4 Å (O222, which was bonded to three Al)", "note": "In r²SCAN another route's start, with the reactants placed otherwise, lies 0.48 eV under this one's, so the barrier from there is that much higher. In r²SCAN another route's end, with the products placed otherwise, lies 1.40 eV under this one's, so the barrier from there is that much higher.", "HSE06": 0.56, "HISS": 0.7, "r²SCAN": 0.51}], "agreement": {"margin": 0.05, "all methods": {"on_each_member's_sign": {"agree": 5, "disagree": 0}, "on_each_pair's_order": {"agree": 8, "disagree": 0, "too_close_to_tell": 2}}, "HISS against HSE06": {"on_each_member's_sign": {"agree": 5, "disagree": 0}, "on_each_pair's_order": {"agree": 8, "disagree": 0, "too_close_to_tell": 2}, "mean_difference": 0.076, "mean_absolute_difference_as_percent_of_the_mean_size": 16.6, "mean_absolute_difference_in_changes_between_members_as_percent_of_their_mean_size": 21.3}, "r²SCAN against HSE06": {"on_each_member's_sign": {"agree": 5, "disagree": 0}, "on_each_pair's_order": {"agree": 8, "disagree": 0, "too_close_to_tell": 2}, "mean_difference": -0.018, "mean_absolute_difference_as_percent_of_the_mean_size": 5.7, "mean_absolute_difference_in_changes_between_members_as_percent_of_their_mean_size": 9.5}}}, {"quantity": "the reverse barrier, in eV", "methods_and_checks": ["Plane-wave PAW DFT, with waves that fade out about a cutoff of 510 eV and end at 561, the one k-point (¼, ¼, ¼) and 0.01 eV of Gaussian smearing. A learned potential proposed each route, and r²SCAN and HSE06 each relaxed its ends and its elastic band, unless a member's note says otherwise. The other hybrids are single points on HSE06's path, and the other functionals on r²SCAN's. Each member has its own lowest route, so the partner atoms can differ, as well as what the series changes. A route has a start and an end. Each is this route's own local minimum, with the reactants or the products side by side, and their lowest form can lie well under it. Against 10 measured activation energies of H₂'s reaction with dangling bonds and of the H's loss, with zero-point terms, HSE06 was 0.35 eV off on average (16% of their size). That missed our marks, but beat predicting no change between like cases. The others' mean misses were: HISS 0.36 eV (17%), r²SCAN 0.39 eV (18%). At the Si and Ge of a channel, its barriers counted from H₂ in the gas were on average 0.33 eV too low (21%), and its energies to free an H atom 0.48 eV too high (18%). Some of the measured barriers count from H₂ dissolved in the oxide, which could move that first error by 0.1 eV (6%) either way. Those are all in Si, SiGe, SiC or SiO₂, and no other material's, passivant's or step's energy was checked. On amorphous Al₂O₃ on β-Ga₂O₃(-201): The Al₂O₃ has partly ordered, following the crystal, with its O in five planes, so it is no true glass, though its band edges are taken as the glass's."], "members": [{"member": "at a depth of 1.0 Å (O229, which was bonded to three Al)", "HSE06": 0.51, "HISS": 0.61, "r²SCAN": 0.5}, {"member": "at a depth of 1.9 Å (O208, which was bonded to three Al)", "note": "In HSE06 the program warned that an end may lie above its minimum, which would make the barrier from it too low.", "HSE06": 0.09, "HISS": 0.16, "r²SCAN": 0.08}, {"member": "at a depth of 2.6 Å (O218, which was bonded to three Al)", "note": "In r²SCAN another route's end, with the products placed otherwise, lies 0.34 eV under this one's, so the barrier from there is that much higher.", "HSE06": 0.73, "HISS": 0.74, "r²SCAN": 0.71}, {"member": "at a depth of 3.4 Å (O257, which was bonded to three Al)", "note": "In r²SCAN another route's end, with the products placed otherwise, lies 0.20 eV under this one's, so the barrier from there is that much higher.", "HSE06": 0.37, "HISS": 0.47, "r²SCAN": 0.31}, {"member": "at a depth of 5.4 Å (O222, which was bonded to three Al)", "note": "In r²SCAN another route's start, with the reactants placed otherwise, lies 0.48 eV under this one's, so the barrier from there is that much higher. In r²SCAN another route's end, with the products placed otherwise, lies 1.40 eV under this one's, so the barrier from there is that much higher.", "HSE06": 0.15, "HISS": 0.19, "r²SCAN": 0.15}], "agreement": {"margin": 0.05, "all methods": {"on_each_member's_sign": {"agree": 5, "disagree": 0}, "on_each_pair's_order": {"agree": 9, "disagree": 0, "too_close_to_tell": 1}}, "HISS against HSE06": {"on_each_member's_sign": {"agree": 5, "disagree": 0}, "on_each_pair's_order": {"agree": 9, "disagree": 0, "too_close_to_tell": 1}, "mean_difference": 0.064, "mean_absolute_difference_as_percent_of_the_mean_size": 17.3, "mean_absolute_difference_in_changes_between_members_as_percent_of_their_mean_size": 14.6}, "r²SCAN against HSE06": {"on_each_member's_sign": {"agree": 5, "disagree": 0}, "on_each_pair's_order": {"agree": 10, "disagree": 0}, "mean_difference": -0.02, "mean_absolute_difference_as_percent_of_the_mean_size": 5.4, "mean_absolute_difference_in_changes_between_members_as_percent_of_their_mean_size": 7.9}}}, {"quantity": "the reaction energy, in eV", "methods_and_checks": ["Plane-wave PAW DFT, with waves that fade out about a cutoff of 510 eV and end at 561, the one k-point (¼, ¼, ¼) and 0.01 eV of Gaussian smearing. A learned potential proposed each route, and r²SCAN and HSE06 each relaxed its ends and its elastic band, unless a member's note says otherwise. The other hybrids are single points on HSE06's path, and the other functionals on r²SCAN's. Each member has its own lowest route, so the partner atoms can differ, as well as what the series changes. A route has a start and an end. Each is this route's own local minimum, with the reactants or the products side by side, and their lowest form can lie well under it. Against 10 measured activation energies of H₂'s reaction with dangling bonds and of the H's loss, with zero-point terms, HSE06 was 0.35 eV off on average (16% of their size). That missed our marks, but beat predicting no change between like cases. The others' mean misses were: HISS 0.36 eV (17%), r²SCAN 0.39 eV (18%). At the Si and Ge of a channel, its barriers counted from H₂ in the gas were on average 0.33 eV too low (21%), and its energies to free an H atom 0.48 eV too high (18%). Some of the measured barriers count from H₂ dissolved in the oxide, which could move that first error by 0.1 eV (6%) either way. Those are all in Si, SiGe, SiC or SiO₂, and no other material's, passivant's or step's energy was checked. On amorphous Al₂O₃ on β-Ga₂O₃(-201): The Al₂O₃ has partly ordered, following the crystal, with its O in five planes, so it is no true glass, though its band edges are taken as the glass's."], "members": [{"member": "at a depth of 1.0 Å (O229, which was bonded to three Al)", "HSE06": 0.3, "HISS": 0.28, "r²SCAN": 0.3}, {"member": "at a depth of 1.9 Å (O208, which was bonded to three Al)", "note": "In HSE06 the program warned that an end may lie above its minimum, which would make the barrier from it too low.", "HSE06": 0.06, "HISS": 0.03, "r²SCAN": 0.05}, {"member": "at a depth of 2.6 Å (O218, which was bonded to three Al)", "note": "In r²SCAN another route's end, with the products placed otherwise, lies 0.34 eV under this one's, so the barrier from there is that much higher.", "HSE06": -0.52, "HISS": -0.55, "r²SCAN": -0.49}, {"member": "at a depth of 3.4 Å (O257, which was bonded to three Al)", "note": "In r²SCAN another route's end, with the products placed otherwise, lies 0.20 eV under this one's, so the barrier from there is that much higher.", "HSE06": 0.2, "HISS": 0.21, "r²SCAN": 0.23}, {"member": "at a depth of 5.4 Å (O222, which was bonded to three Al)", "note": "In r²SCAN another route's start, with the reactants placed otherwise, lies 0.48 eV under this one's, so the barrier from there is that much higher. In r²SCAN another route's end, with the products placed otherwise, lies 1.40 eV under this one's, so the barrier from there is that much higher.", "HSE06": 0.4, "HISS": 0.51, "r²SCAN": 0.36}], "agreement": {"margin": 0.05, "all methods": {"on_each_member's_sign": {"agree": 4, "disagree": 0, "too_close_to_tell": 1}, "on_each_pair's_order": {"agree": 10, "disagree": 0}}, "HISS against HSE06": {"on_each_member's_sign": {"agree": 4, "disagree": 0, "too_close_to_tell": 1}, "on_each_pair's_order": {"agree": 10, "disagree": 0}, "mean_difference": 0.008, "mean_absolute_difference_as_percent_of_the_mean_size": 13.5, "mean_absolute_difference_in_changes_between_members_as_percent_of_their_mean_size": 15.4}, "r²SCAN against HSE06": {"on_each_member's_sign": {"agree": 4, "disagree": 0, "too_close_to_tell": 1}, "on_each_pair's_order": {"agree": 10, "disagree": 0}, "mean_difference": 0.002, "mean_absolute_difference_as_percent_of_the_mean_size": 7.4, "mean_absolute_difference_in_changes_between_members_as_percent_of_their_mean_size": 8.7}}}]}